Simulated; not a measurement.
{"formula": "YAg2Al3", "space_group": "P6/mmm", "property": "optical response and colour of a metal", "method": {"name": "r²SCAN", "program": "dft", "known_error": "In our tests on 21 metals, its reflectance near 633 nm missed the measured one by 4 percentage points in the median, but by 19 to 28 in copper, TiN and AuAl₂, and in an earlier test by 38 in VN."}, "notes": ["The spectrum is that of independent particles, without local fields or spin–orbit coupling. The free electrons' damping isn't calculated, but taken as 0.1 eV. The transitions between bands are smeared by 0.1 eV, and their lifetimes, which would smooth peaks and dips, are left out.", "A reflectance is a flat surface's at normal incidence, and the colour is that of its mirror reflection in daylight. They and ε are means over polarisations. The film is free-standing and has that mean ε, and the sunlight is AM1.5G. The sphere is far smaller than the wavelength, and a value for a range is a mean over photon energy. The dip is the lowest clear local minimum from 390 to 750 nm, and its place is only rough.", "r²SCAN puts the filled d bands of Ag too high, so any transitions from them begin too low, in a true metal by some tenths of an eV.", "The lowest plasmon is taken as the first energy at which ε₁ rises through zero with an ε₂ under 2, or under 5 if that zero is sharp. The strongest peak of energy loss can lie far higher. Over 8 eV ε₁ often grazes zero, so the plasmon can be many eV wide, and another zero could have counted. Its energy hasn't been tested against measurement."], "values": {"unscreened_plasma_energy_of_free_electrons_eV": 4.39, "least_unscreened_plasma_energy_over_polarisations_eV": 4.11, "polarisation_of_plasmon_and_onset": "none, as they are those of the mean ε", "lowest_plasmon_eV": 12.81, "interband_onset_eV": null, "reflectance_percent": {"450 nm": 57, "550 nm": 62, "633 nm": 60, "650 nm": 59}, "permittivity_at_633_nm": {"ε1": 4.6, "ε2": 32}, "dip_in_reflectance": {"wavelength_nm": 400, "reflectance_percent": 55}, "interband_ε2": {"0.5 eV": 23, "0.75 eV": 19, "1 eV": 21, "1.25 eV": 26, "1.5 eV": 28, "2 eV": 32, "3 eV": 16, "5 eV": 6.3}, "colour_CIELAB": {"L*": 82, "a*": -2, "b*": 3, "C*": 4}, "sunlight_absorbed_by_an_opaque_piece_percent": 42, "daylight_through_a_10_nm_film_percent": 15, "width_of_hyperbolic_range_eV": 0.0, "absorption_of_a_small_sphere_in_water_um2_per_um3": {"400 to 700 nm": 12, "700 to 1350 nm": 4.2}, "mean_interband_ε2_from_800_to_2500_nm": 23}, "structure": {"cell": {"a": 5.453, "c": 4.343}, "sites": [["Y", "1a", 0, 0, 0], ["Ag", "2c", "1/3", "2/3", 0], ["Al", "3g", 0.5, 0, 0.5]], "relaxed_in": "r²SCAN", "starting_structure": "a guess, made by putting other elements into another crystal's structure, and relaxing or resizing it with learned potentials"}, "ground_state": {"method": "r²SCAN", "program": "dft", "energy_above_hull_meV_per_atom": 0, "magnetic_order": "none"}, "notes_on_the_results": {"notes": ["The free electrons' plasma energy is 4.39 eV (4.5 across c and 4.1 along c). The mean ε₁ first rises through zero at 0.84 eV, but with an ε₂ of 23 that is too damped to count as a plasmon. The lowest zero that is sharp, or has little loss, is the plasmon at 12.81 eV.", "Up to 8 eV, the mean ε₂ of the transitions between bands has a local peak of 32 at 2.0 eV. It is already over 1 at 0.3 eV, the lowest energy that is looked at, so no onset is given. A clear window, in which it stays under 1 just above the plasmon, is looked for only where the plasmon lies under 5 eV.", "At 633 nm, by axis, ε is −1.2 + 32i across c and 16 + 32i along c. Depending on the polarisation, it reflects 62% across c and 57% along c, a contrast of 5 points.", "The absorption of a small sphere of it in water has no strong, clear peak between 0.5 and 5 eV, but rises to 77 μm² per μm³ by 5 eV. The sphere's plasmon needs ε₁ near −3.5 and a small ε₂.", "From 1.93 eV to 2.31 eV, ε₁ is negative for one polarisation and positive for another, and that is the widest of several such stretches. But to count as hyperbolic it has to be larger in size than ε₂ in both, and no such range is 0.05 eV wide. Within that stretch it comes nearest at 2.11 eV, where ε is −4.6 + 29i across c and 6.2 + 36i along c."]}, "run_times": {"this_property": ["r²SCAN single point with independent-particle optics (6 atoms, 640 k-points, 69 bands, k·p interpolation between the k-points): 30 s on 4 vCPUs (AMD EPYC)."]}}